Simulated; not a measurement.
{"series": "Core levels of the products of the adsorption of compounds of Hf on dried amorphous SiO₂, with strained, exposed Si and 1.4 free OH per nm²", "what_changes": "the ligands", "about": "These values are gathered from the members' own records, and the series may have further members that aren't given here. A pair of members is compared in the methods that have both. The methods disagree on it if two put it in opposite orders, each by more than any stated margin, and it's otherwise too close to tell if one is within that margin. Signs are counted likewise. A percentage is null where the mean size is within the margin. Agreement between methods doesn't show that they're right.", "quantities": [{"quantity": "Hf 4f7/2 binding energy from the clean face's vacuum level, in eV", "methods_and_checks": ["Plane-wave PAW DFT in VASP 6.6.1, as the difference of total energies with and without a core hole, corrected on a surface for the hole's periodic images. Each functional takes the same structure, which r²SCAN+rVV10 in our DFT code relaxed, mostly from a learned potential's proposal. Each element's binding energies are tied to one measured line, so the functionals' agreement on their size shows little, and it's their changes between members that test them. The runs have a frozen core, and on our test molecules r²SCAN's 2p shifts of Al, Si, P and S were on average 6 to 7% larger than all-electron PySCF's, by up to 0.6 eV, and some metals' were off by as large a share or more. A small shift whose initial- and final-state parts nearly cancel can be off by a larger one. A member with unlike atoms of an element gives the sort that its note names. Unless the quantity names an element, that atom can be of another element from one member to the next, as the one that binds comes first. Outside metals each face has its own zero, its vacuum level, so a change of binding energy between faces includes that of their potentials, and spectra wouldn't show it as it stands. Members can differ in their site and coverage, and their own records have the known errors."], "members": [{"member": "HfF4", "note": "4f7/2 of Hf in F2Hf, bonded to 2 F, and to 3 O of the surface; its sort is unchecked against measurements", "r²SCAN": 23.15, "HSE06": 23.18, "PBEsol": 22.77}, {"member": "HfCl4", "note": "4f7/2 of Hf in Cl3Hf, bonded to 3 Cl, and to O of the surface; its sort is unchecked against measurements", "r²SCAN": 23.38, "HSE06": 23.4, "PBEsol": 22.99}, {"member": "HfBr4", "note": "4f7/2 of Hf in Br3Hf, bonded to 3 Br, and to 2 O of the surface; its sort is unchecked against measurements", "r²SCAN": 22.79, "HSE06": 22.82, "PBEsol": 22.39}, {"member": "HfI4", "note": "4f7/2 of Hf in HfI4, bonded to 4 I, and to O of the surface; its sort is unchecked against measurements", "r²SCAN": 22.72, "HSE06": 22.77, "PBEsol": 22.35}, {"member": "Hf(OMe)4", "note": "4f7/2 of Hf in C3H9HfO3, bonded to 3 O, and to 3 O of the surface; its sort is unchecked against measurements", "r²SCAN": 21.81, "HSE06": 21.84, "PBEsol": 21.45}, {"member": "HfCp2Me2", "note": "4f7/2 of Hf in C11H13Hf, bonded to 11 C, and to O of the surface; its sort is unchecked against measurements", "r²SCAN": 21.38, "HSE06": 21.24, "PBEsol": 21.14}, {"member": "Hf(NEtMe)4", "note": "4f7/2 of Hf in C6H16HfN2, bonded to 2 N, and to 3 O of the surface; its sort is unchecked against measurements", "r²SCAN": 21.35, "HSE06": 21.36, "PBEsol": 21.04}], "agreement": {"margin": 0.1, "all methods": {"on_each_member's_sign": {"agree": 7, "disagree": 0}, "on_each_pair's_order": {"agree": 19, "disagree": 0, "too_close_to_tell": 2}}, "HSE06 against r²SCAN": {"on_each_member's_sign": {"agree": 7, "disagree": 0}, "on_each_pair's_order": {"agree": 19, "disagree": 0, "too_close_to_tell": 2}, "mean_difference": 0.00429, "mean_absolute_difference_as_percent_of_the_mean_size": 0.2, "mean_absolute_difference_in_changes_between_members_as_percent_of_their_mean_size": 5.8}, "PBEsol against r²SCAN": {"on_each_member's_sign": {"agree": 7, "disagree": 0}, "on_each_pair's_order": {"agree": 19, "disagree": 0, "too_close_to_tell": 2}, "mean_difference": -0.35, "mean_absolute_difference_as_percent_of_the_mean_size": 1.6, "mean_absolute_difference_in_changes_between_members_as_percent_of_their_mean_size": 6.2}}}, {"quantity": "shift of the named atom's line from the free molecule's, in eV", "methods_and_checks": ["Plane-wave PAW DFT in VASP 6.6.1, as the difference of total energies with and without a core hole, corrected on a surface for the hole's periodic images. Each functional takes the same structure, which r²SCAN+rVV10 in our DFT code relaxed, mostly from a learned potential's proposal. Each element's binding energies are tied to one measured line, so the functionals' agreement on their size shows little, and it's their changes between members that test them. The runs have a frozen core, and on our test molecules r²SCAN's 2p shifts of Al, Si, P and S were on average 6 to 7% larger than all-electron PySCF's, by up to 0.6 eV, and some metals' were off by as large a share or more. A small shift whose initial- and final-state parts nearly cancel can be off by a larger one. A member with unlike atoms of an element gives the sort that its note names. Unless the quantity names an element, that atom can be of another element from one member to the next, as the one that binds comes first. Outside metals each face has its own zero, its vacuum level, so a change of binding energy between faces includes that of their potentials, and spectra wouldn't show it as it stands. Members can differ in their site and coverage, and their own records have the known errors."], "members": [{"member": "HfF4", "note": "4f7/2 of Hf in F2Hf, bonded to 2 F, and to 3 O of the surface; counted from free HfF4's Hf bonded to 4 F; its sort is unchecked against measurements", "r²SCAN": -2.06, "HSE06": -2.09, "PBEsol": -2.09}, {"member": "HfCl4", "note": "4f7/2 of Hf in Cl3Hf, bonded to 3 Cl, and to O of the surface; counted from free HfCl4's Hf bonded to 4 Cl; its sort is unchecked against measurements", "r²SCAN": -0.89, "HSE06": -0.87, "PBEsol": -0.9}, {"member": "HfBr4", "note": "4f7/2 of Hf in Br3Hf, bonded to 3 Br, and to 2 O of the surface; counted from free HfBr4's Hf bonded to 4 Br; its sort is unchecked against measurements", "r²SCAN": -1.09, "HSE06": -1.06, "PBEsol": -1.11}, {"member": "HfI4", "note": "4f7/2 of Hf in HfI4, bonded to 4 I, and to O of the surface; counted from free HfI4's Hf bonded to 4 I; its sort is unchecked against measurements", "r²SCAN": -0.58, "HSE06": -0.56, "PBEsol": -0.6}, {"member": "Hf(OMe)4", "note": "4f7/2 of Hf in C3H9HfO3, bonded to 3 O, and to 3 O of the surface; counted from free Hf(OMe)4's Hf bonded to 4 O; its sort is unchecked against measurements", "r²SCAN": 0.29, "HSE06": 0.29, "PBEsol": 0.25}, {"member": "HfCp2Me2", "note": "4f7/2 of Hf in C11H13Hf, bonded to 11 C, and to O of the surface; counted from free HfCp2Me2's Hf bonded to 12 C; its sort is unchecked against measurements", "r²SCAN": 0.42, "HSE06": 0.46, "PBEsol": 0.35}, {"member": "Hf(NEtMe)4", "note": "4f7/2 of Hf in C6H16HfN2, bonded to 2 N, and to 3 O of the surface; counted from free Hf(NEtMe)4's Hf bonded to 4 N; its sort is unchecked against measurements", "r²SCAN": 1.22, "HSE06": 1.24, "PBEsol": 1.18}], "agreement": {"margin": 0.1, "all methods": {"on_each_member's_sign": {"agree": 7, "disagree": 0}, "on_each_pair's_order": {"agree": 20, "disagree": 0, "too_close_to_tell": 1}}, "HSE06 against r²SCAN": {"on_each_member's_sign": {"agree": 7, "disagree": 0}, "on_each_pair's_order": {"agree": 21, "disagree": 0}, "mean_difference": 0.0143, "mean_absolute_difference_as_percent_of_the_mean_size": 2.4, "mean_absolute_difference_in_changes_between_members_as_percent_of_their_mean_size": 1.9}, "PBEsol against r²SCAN": {"on_each_member's_sign": {"agree": 7, "disagree": 0}, "on_each_pair's_order": {"agree": 20, "disagree": 0, "too_close_to_tell": 1}, "mean_difference": -0.0329, "mean_absolute_difference_as_percent_of_the_mean_size": 3.5, "mean_absolute_difference_in_changes_between_members_as_percent_of_their_mean_size": 1.7}}}, {"quantity": "shift from the substrate's own line, of a surface atom that the species has changed, in eV", "methods_and_checks": ["Plane-wave PAW DFT in VASP 6.6.1, as the difference of total energies with and without a core hole, corrected on a surface for the hole's periodic images. Each functional takes the same structure, which r²SCAN+rVV10 in our DFT code relaxed, mostly from a learned potential's proposal. Each element's binding energies are tied to one measured line, so the functionals' agreement on their size shows little, and it's their changes between members that test them. The runs have a frozen core, and on our test molecules r²SCAN's 2p shifts of Al, Si, P and S were on average 6 to 7% larger than all-electron PySCF's, by up to 0.6 eV, and some metals' were off by as large a share or more. A small shift whose initial- and final-state parts nearly cancel can be off by a larger one. A member with unlike atoms of an element gives the sort that its note names. Unless the quantity names an element, that atom can be of another element from one member to the next, as the one that binds comes first. Outside metals each face has its own zero, its vacuum level, so a change of binding energy between faces includes that of their potentials, and spectra wouldn't show it as it stands. Members can differ in their site and coverage, and their own records have the known errors."], "members": [{"member": "HfF4", "note": "2p3/2 of surface Si bonded to 3 O, and to F of the species; the mean of 1 at -0.09 and 1 at 0.64 in r²SCAN; its sort is unchecked against measurements", "r²SCAN": 0.27, "HSE06": 0.3, "PBEsol": 0.26}, {"member": "HfCl4", "note": "2p3/2 of surface Si bonded to 3 O, and to Cl of the species; its sort is unchecked against measurements", "r²SCAN": 0.36, "HSE06": 0.38, "PBEsol": 0.35}, {"member": "HfBr4", "note": "2p3/2 of surface Si bonded to 3 O, and to Br of the species; the mean of 1 at -0.36 and 1 at 0.65 in r²SCAN; its sort is unchecked against measurements", "r²SCAN": 0.15, "HSE06": 0.18, "PBEsol": 0.14}, {"member": "HfI4", "note": "2p3/2 of surface Si bonded to 3 O, and to I of the species; its sort is unchecked against measurements", "r²SCAN": 0.35, "HSE06": 0.41, "PBEsol": 0.33}, {"member": "Hf(OMe)4", "note": "1s of surface O bonded to Si, and to Hf of the species; its sort is unchecked against measurements", "r²SCAN": -1.9, "HSE06": -1.9, "PBEsol": -1.84}, {"member": "HfCp2Me2", "note": "2p3/2 of surface Si bonded to 3 O, and to C of the species; its sort is unchecked against measurements", "r²SCAN": -0.39, "HSE06": -0.37, "PBEsol": -0.32}, {"member": "Hf(NEtMe)4", "note": "2p3/2 of surface Si bonded to 3 O, and to N of the species; its sort is unchecked against measurements", "r²SCAN": -1.13, "HSE06": -1.12, "PBEsol": -1.07}], "agreement": {"margin": 0.1, "all methods": {"on_each_member's_sign": {"agree": 7, "disagree": 0}, "on_each_pair's_order": {"agree": 18, "disagree": 0, "too_close_to_tell": 3}}, "HSE06 against r²SCAN": {"on_each_member's_sign": {"agree": 7, "disagree": 0}, "on_each_pair's_order": {"agree": 18, "disagree": 0, "too_close_to_tell": 3}, "mean_difference": 0.0243, "mean_absolute_difference_as_percent_of_the_mean_size": 3.7, "mean_absolute_difference_in_changes_between_members_as_percent_of_their_mean_size": 2.2}, "PBEsol against r²SCAN": {"on_each_member's_sign": {"agree": 7, "disagree": 0}, "on_each_pair's_order": {"agree": 18, "disagree": 0, "too_close_to_tell": 3}, "mean_difference": 0.02, "mean_absolute_difference_as_percent_of_the_mean_size": 5.3, "mean_absolute_difference_in_changes_between_members_as_percent_of_their_mean_size": 4.6}}}, {"quantity": "C 1s binding energy from the clean face's vacuum level, in eV", "methods_and_checks": ["Plane-wave PAW DFT in VASP 6.6.1, as the difference of total energies with and without a core hole, corrected on a surface for the hole's periodic images. Each functional takes the same structure, which r²SCAN+rVV10 in our DFT code relaxed, mostly from a learned potential's proposal. Each element's binding energies are tied to one measured line, so the functionals' agreement on their size shows little, and it's their changes between members that test them. The runs have a frozen core, and on our test molecules r²SCAN's 2p shifts of Al, Si, P and S were on average 6 to 7% larger than all-electron PySCF's, by up to 0.6 eV, and some metals' were off by as large a share or more. A small shift whose initial- and final-state parts nearly cancel can be off by a larger one. A member with unlike atoms of an element gives the sort that its note names. Unless the quantity names an element, that atom can be of another element from one member to the next, as the one that binds comes first. Outside metals each face has its own zero, its vacuum level, so a change of binding energy between faces includes that of their potentials, and spectra wouldn't show it as it stands. Members can differ in their site and coverage, and their own records have the known errors."], "members": [{"member": "Hf(OMe)4", "note": "1s of C in CH3O, bonded to 3 H and O; its sort is unchecked against measurements", "r²SCAN": 291.89, "HSE06": 291.93, "PBEsol": 291.82}, {"member": "HfCp2Me2", "note": "1s of C in CH3, bonded to 3 H, and to Si of the surface; its sort is unchecked against measurements", "r²SCAN": 289.99, "HSE06": 290.04, "PBEsol": 290.03}, {"member": "Hf(NEtMe)4", "note": "1s of C in C3H8N, bonded to 3 H and N; its sort is unchecked against measurements", "r²SCAN": 290.9, "HSE06": 290.93, "PBEsol": 290.85}], "agreement": {"margin": 0.1, "all methods": {"on_each_member's_sign": {"agree": 3, "disagree": 0}, "on_each_pair's_order": {"agree": 3, "disagree": 0}}, "HSE06 against r²SCAN": {"on_each_member's_sign": {"agree": 3, "disagree": 0}, "on_each_pair's_order": {"agree": 3, "disagree": 0}, "mean_difference": 0.04, "mean_absolute_difference_as_percent_of_the_mean_size": 0.0, "mean_absolute_difference_in_changes_between_members_as_percent_of_their_mean_size": 1.1}, "PBEsol against r²SCAN": {"on_each_member's_sign": {"agree": 3, "disagree": 0}, "on_each_pair's_order": {"agree": 3, "disagree": 0}, "mean_difference": -0.0267, "mean_absolute_difference_as_percent_of_the_mean_size": 0.0, "mean_absolute_difference_in_changes_between_members_as_percent_of_their_mean_size": 5.8}}}]}